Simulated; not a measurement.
{"formula": "Sn3N4", "space_group": "Fd-3m", "property": "the gap in a hybrid whose exact exchange follows the crystal's screening at every distance", "method": {"name": "a range-separated dielectric-dependent hybrid, starting from the crystal as relaxed in r²SCAN", "program": "dft", "run_in": "DD-RSH-CAM with spin–orbit coupling", "in_general": "DD-RSH-CAM (Chen et al., 2018, Phys. Rev. Materials 2, 073803) has full exact exchange at short range, and at long range a share 1/ε∞, by r²SCAN. Elements beyond Ni bring spin–orbit coupling, except beside some lanthanides. Zero-point motion is omitted. On 37 semiconductors without O or Cu, at measured cells, its mean error was 0.16 eV, and plain HSE06's 0.22. Many oxides' gaps are 0.5 to 1 eV too wide. The DFT code gives the permittivity, the screening and the levels. Our own scripts fit the range, and find the band edges, taking levels between the k-mesh's points from a like hybrid of shorter range."}, "notes": ["The DFT code calculated the crystal as relaxed in r²SCAN, with no atom moved, and made its orbitals self-consistent in the dielectric-dependent hybrid DD-RSH-CAM. Here its share of exact exchange falls from 100% at short range to 13.8% at long range, and the rest is PBE's. The share is half way down when two electrons are 0.34 Å apart.", "The share at long range is the inverse of the electronic permittivity, which by perturbation theory in r²SCAN is 7.25."], "values": {"band_gap_by_DD-RSH-CAM_in_eV": 1.66, "excess_of_the_least_direct_gap_over_the_band_gap_by_DD-RSH-CAM_in_eV": 0, "electronic_permittivity_by_r²SCAN": 7.25, "inverse_range_of_the_screening_in_Å⁻¹": 1.39}, "structure": {"origin_choice": 2, "cell": {"a": 9.037}, "sites": [["Sn", "8a", 0.125, 0.125, 0.125], ["Sn", "16d", 0.5, 0.5, 0.5], ["N", "32e", 0.259, 0.259, 0.259]], "relaxed_in": "r²SCAN", "starting_structure": "a calculated one from the Materials Project"}, "notes_on_the_results": {"notes": ["The inverse range, μ = 1.39 Å⁻¹, is fitted to the screening, as calculated at 748 wavevectors in the random-phase approximation on r²SCAN's bands.", "Band gap in DD-RSH-CAM, with spin–orbit coupling: 1.66 eV, direct, at Γ. Without the coupling the band gap is the same."]}, "run_times": {"this_calculation": ["r²SCAN DFPT permittivity and Born charges with their ground state (14 atoms, 5×5×5 k-mesh, 7×7×7 k-mesh for the density and further k-points of its own for the field's response): 28 s on 4 vCPUs (AMD EPYC 9R05).", "RPA@r²SCAN dielectric matrix at one q-point with its ground state (14 atoms, 4 k-points, 770 empty bands, 150 eV screening cutoff): 9 s on 16 vCPUs (Intel Xeon).", "DD-RSH-CAM single point (14 atoms, 5×5×5 k-mesh): 25 s on 16 vCPUs (AMD EPYC).", "DD-RSH-CAM's screened stand-in single point with band energies (14 atoms, 5×5×5 k-mesh, bands at 4 k-points): 2.2 min on 16 vCPUs (Intel Xeon).", "r²SCAN+SOC single point with band energies (14 atoms, 4×4×4 k-mesh, with a search for the band edges over many further k-points): 3 s on one H100 GPU.", "DD-RSH-CAM+SOC single point (14 atoms, 5×5×5 k-mesh): 4.3 min on 16 vCPUs (Intel Xeon).", "DD-RSH-CAM's screened stand-in+SOC single point with band energies (14 atoms, 5×5×5 k-mesh, bands at 1 k-point): 2.1 min on 32 vCPUs (AMD EPYC).", "Together these used 3.1 vCPU-hours and 3 s of an H100."]}}